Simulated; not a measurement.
{"formula": "C6H7BrClN", "space_group": "P-1", "property": "relaxed structure and formation energy", "method": {"name": "r²SCAN+rVV10", "program": "dft", "known_error": "On molecular and organic crystals with hydrogen in our tests, none with a Hubbard U, it put 14 formation energies 0.1 eV per atom below their measured enthalpies, and made volumes 5% too small, on average. Its competing phases and elements may have used any of our builds. Put on one zero, their energies agreed within 0.13 meV per atom in nine of ten, but about one magnetic run in fifty ended in another state."}, "notes": ["The hull is built from a list of measured and predicted phases of these elements, in the same method. Most of those were relaxed by a learned potential and then loosely by DFT, which in a few left the potential's cell as it was.", "The formation energy leaves out zero-point energy, which matters with so much hydrogen, and in our tests those of compounds rich in N–H bonds lay 0.06 to 0.19 eV per atom below their measured enthalpies.", "The cohesive energy is relative to free atoms, and not to free molecules.", "An organic compound can lie far above the hull and still keep, since its bonds change only over high barriers.", "The groups are judged by their atoms' distances, and leave out bonds to metals.", "A label such as C1 counts that element's sites, in the structure's order.", "The formation energy is relative to graphite, H₂ molecules, N₂ molecules, solid Br₂ and Cl₂ molecules.", "In a crystal of molecules, the gap in r²SCAN+rVV10 was typically 35 to 45% narrower than by G₀W₀ in our tests."], "values": {"formation_energy_eV_per_atom": -0.178, "energy_above_hull_meV_per_atom": 166, "cohesive_energy_eV_per_atom": 4.57, "band_gap_eV": 3.98, "gap_is_direct": false, "least_direct_gap_eV": 4.11, "density_g_per_cm3": 1.91, "volume_Å3_per_atom": 11.32, "magnetic_order": "none", "covalent_groups_of_non_metals_per_formula_unit": {"C6H7ClN": 1}, "dimensions_of_bonding": 0, "is_polar": false, "nearest_neighbours_Å": {"H–N": 1.03, "C–H": 1.08, "C–C": 1.38, "C–Cl": 1.73, "H–Br": 2.26}, "neighbours": {"C1": "2 C at 1.38 and 1.39 Å and 1 N at 1.46 Å", "C2, C3, C4 and C6": "1 H at 1.08 to 1.09 Å and 2 C at 1.38 to 1.39 Å (C–C–C 119°)", "C5": "2 C at 1.39 Å (122° apart) and 1 Cl at 1.73 Å", "H1, H3, H4 and H7": "1 C at 1.08 to 1.09 Å", "H2, H5 and H6": "1 N at 1.03 to 1.05 Å, facing 1 Br at 2.26 to 2.45 Å (N–H···Br 155 to 171°)", "N": "3 H (1 at 1.03, 1 at 1.04 and 1 at 1.05 Å) and 1 C at 1.46 Å", "Br": "1 H at 2.26 Å", "Cl": "1 C at 1.73 Å"}, "lowest_mixture_of_other_formulas": [{"formula": "NH4Br", "space_group": "P-43m", "share_of_atoms": 0.375, "formation_energy_eV_per_atom": -0.6, "structure_is_from": "the Materials Project"}, {"formula": "C", "share_of_atoms": 0.344}, {"formula": "CH4", "space_group": "I-43m", "share_of_atoms": 0.156, "formation_energy_eV_per_atom": -0.258, "structure_is_from": "the Materials Project"}, {"formula": "HCl", "space_group": "Cmc2_1", "share_of_atoms": 0.125, "formation_energy_eV_per_atom": -0.632, "structure_is_from": "the Materials Project"}], "energy_above_that_mixture_meV_per_atom": 166}, "measured": ["Measured at an unlisted temperature: a = 4.498 Å, b = 6.186 Å, c = 14.454 Å, α = 90.94°, β = 94.94° and γ = 100.04° (Cao et al., CrystEngComm, 2012; COD 7208528). The relaxed volume is 8.1% smaller. In the measured cell, the relaxed fractional coordinates put the farthest atom 0.42 Å from its measured place. One C atom's 2 nearest C in the measured crystal lie at a mean of 1.36 Å, and in the relaxed one the same atoms lie at a mean of 1.39 Å. Either the calculation or the measurement may be at fault, since published coordinates are often much less sure than the cell.", "Measured: volume 11.65 Å³/atom (153 K, diffraction).", "Measured: volume 12.32 Å³/atom (293 K, diffraction)."], "structure": {"cell": {"a": 4.353, "b": 6.266, "c": 13.672, "alpha": 91.09, "beta": 94.19, "gamma": 102.94}, "sites": [["C", "2i", 0.0115, 0.2701, 0.2999], ["C", "2i", 0.0199, 0.5688, 0.7656], ["C", "2i", 0.0837, 0.4182, 0.1413], ["C", "2i", 0.1477, 0.0982, 0.2756], ["C", "2i", 0.2147, 0.2442, 0.116], ["C", "2i", 0.2512, 0.0849, 0.1824], ["H", "2i", 0.0577, 0.5404, 0.0884], ["H", "2i", 0.0775, 0.296, 0.453], ["H", "2i", 0.1268, 0.4359, 0.7445], ["H", "2i", 0.1705, 0.974, 0.3282], ["H", "2i", 0.2196, 0.5958, 0.5951], ["H", "2i", 0.2576, 0.8701, 0.5897], ["H", "2i", 0.3581, 0.952, 0.162], ["N", "2i", 0.1051, 0.7224, 0.6032], ["Br", "2i", 0.415, 0.2603, 0.5819], ["Cl", "2i", 0.3296, 0.2235, -0.0018]], "relaxed_in": "r²SCAN+rVV10", "before_relaxation": {"source": "a measured one from the Crystallography Open Database", "space_group": "P-1", "cell": {"a": 4.498, "b": 6.186, "c": 14.454, "alpha": 90.94, "beta": 94.94, "gamma": 100.04}, "sites": [["C", "2i", 0.003, 0.2663, 0.3041], ["C", "2i", 0.039, 0.571, 0.7548], ["C", "2i", 0.059, 0.413, 0.1583], ["C", "2i", 0.14, 0.0955, 0.2824], ["C", "2i", 0.196, 0.24, 0.1359], ["C", "2i", 0.243, 0.085, 0.1966], ["H", "2i", 0.0335, 0.5188, 0.1149], ["H", "2i", 0.0528, 0.2994, 0.4398], ["H", "2i", 0.1304, 0.4545, 0.7373], ["H", "2i", 0.163, 0.9876, 0.3252], ["H", "2i", 0.211, 0.6164, 0.5996], ["H", "2i", 0.2228, 0.8518, 0.5926], ["H", "2i", 0.3435, 0.973, 0.1806], ["N", "2i", 0.1052, 0.7247, 0.6029], ["Br", "2i", 0.4091, 0.2588, 0.5772], ["Cl", "2i", 0.3177, 0.2273, 0.022]]}}, "notes_on_the_results": {"notes": ["DFT reaches this structure both by itself and after a learned potential has taken the relaxation's first steps. No distortion of lower symmetry was looked for, except any that an order of spins or orbitals brings, so the crystal may be unstable against one.", "Its volume ends 8% smaller than in the measured structure from which it began. The calculation leaves out thermal and zero-point expansion.", "The strongest bonds, judged by their lengths, form separate C₆H₇NCl groups and single Br atoms, and the shortest contact between those is H–Br at 2.26 Å. Between atoms other than H it is N–Br at 3.29 Å.", "Another structure of this formula, a measured one (COD 2206804) in space group P2_1/c, made of separate Cl and C₆H₇NBr groups, lies 6 meV per atom above the crystal.", "No moments survive from a start with parallel spins.", "The band gap is indirect, from the zone-boundary point k = (0.5, 0, −0.5) to a point near k = (0.03, 0.45, 0.28). The least direct gap lies at a point near k = (0.02, 0.36, 0.31). Here k is in the reciprocal axes of the conventional cell."]}, "run_times": {"relaxation_and_ground_state": ["The learned potential PET-MAD, first guess at the structure, which DFT may not use (32 atoms): 24 s on 4 vCPUs (AMD EPYC).", "r²SCAN+rVV10 single point, 2 runs (32 atoms, 24 k-points, spin-polarised): 7 to 8 s each on 16 vCPUs (AMD EPYC).", "r²SCAN+rVV10 relaxation, 5 runs (32 atoms): from 6 s (30 k-points, 2 steps) to 18 s (24 k-points, 13 steps) on 16 vCPUs (AMD EPYC), summing to 59 s.", "r²SCAN+rVV10 single point with band energies, 4 runs (32 atoms, 30 k-points): from 6 s (bands at 30 k-points) to 12 s (bands at 45 k-points) on 16 vCPUs (AMD EPYC), summing to 41 s.", "Together these used 32 vCPU-minutes."]}}